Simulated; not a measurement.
{"formula": "Sr2SnSbS5", "space_group": "Cmc2_1", "property": "relaxed structure and formation energy", "method": {"name": "r²SCAN+rVV10", "program": "dft"}, "notes": ["A learned potential took the relaxation's first steps, and DFT finished it. No distortion of lower symmetry was looked for, except any that an order of spins or orbitals brings, so the crystal may be unstable against one.", "The values with spin–orbit coupling rest on a further run, with no atom moved. All the others leave it out.", "The hull is built from a list of measured and predicted phases of these elements, in the same method. Most of those were relaxed by a learned potential and then loosely by DFT, which in a few left the potential's cell as it was.", "The states at the Fermi level are averaged over about 0.1 eV.", "A label such as Sr1 counts that element's sites, in the structure's order.", "Our list of phases has no other structure of this formula, so none was compared."], "values": {"formation_energy_eV_per_atom": -1.274, "energy_above_hull_meV_per_atom": 92, "cohesive_energy_eV_per_atom": 4.11, "band_gap_eV": 0.0, "states_at_fermi_level_per_eV_per_atom": 0.2, "unenhanced_sommerfeld_coefficient_mJ_per_K2_per_mol_of_atoms": 0.47, "density_g_per_cm3": 4.23, "volume_Å3_per_atom": 25.13, "magnetic_order": "none", "formation_energy_with_spin_orbit_eV_per_atom": -1.271, "band_gap_with_spin_orbit_eV": 0.0, "states_at_fermi_level_with_spin_orbit_per_eV_per_atom": 0.2, "dimensions_of_bonding": 3, "is_polar": true, "nearest_neighbours_Å": {"Sn–S": 2.43, "Sb–S": 2.46, "Sr–S": 3.0}, "neighbours": {"Sr1": "8 S at 3.00 to 3.25 Å", "Sr2": "8 S at 3.08 to 3.45 Å [1 more S at 4.08 Å]", "Sn": "4 S (1 at 2.43, 2 at 2.47 and 1 at 2.51 Å) [SnS₄, with angles of 90, 109, 110 and 123°]", "Sb": "6 S at 2.46 to 3.19 Å", "S1": "2 Sn at 2.47 Å (123° apart), 2 Sr at 3.12 and 3.45 Å and 1 Sb at 3.19 Å", "S2": "2 Sb at 2.73 Å (106° apart) and 3 Sr (1 at 3.00 and 2 at 3.17 Å)", "S3": "1 Sn at 2.51 Å, 2 Sb at 3.01 Å and 3 Sr (2 at 3.25 and 1 at 3.34 Å)", "S4": "1 Sb at 2.46 Å and 4 Sr (2 at 3.13 and 2 at 3.17 Å)", "S5": "1 Sn at 2.43 Å and 4 Sr (2 at 3.08 and 2 at 3.17 Å)"}, "shortest_distances_of_other_pairs_Å": {"Sn–Sb": 3.69, "Sr–Sb": 3.71, "Sr–Sn": 3.97}, "lowest_mixture_of_other_formulas": [{"formula": "SrSnS3", "space_group": "Pnma", "share_of_atoms": 0.556, "formation_energy_eV_per_atom": -1.339, "structure_is_from": "the Materials Project"}, {"formula": "Sr3Sb4S9", "space_group": "Pna2_1", "share_of_atoms": 0.296, "formation_energy_eV_per_atom": -1.166, "structure_is_from": "the Materials Project"}, {"formula": "SrS", "space_group": "Fm-3m", "share_of_atoms": 0.111, "formation_energy_eV_per_atom": -2.489, "structure_is_from": "the Materials Project"}, {"formula": "Sb", "share_of_atoms": 0.037}], "energy_above_that_mixture_meV_per_atom": 92}, "structure": {"cell": {"a": 4.349, "b": 17.538, "c": 11.864}, "sites": [["Sr", "4a", 0, 0.1127, 0], ["Sr", "4a", 0, 0.1275, 0.3783], ["Sn", "4a", 0, 0.4432, 0.2324], ["Sb", "4a", 0, 0.2199, 0.6599], ["S", "4a", 0, 0.0387, 0.6375], ["S", "4a", 0, 0.2832, 0.0212], ["S", "4a", 0, 0.3149, 0.327], ["S", "4a", 0, 0.3588, 0.6852], ["S", "4a", 0, 0.4946, 0.9155]], "relaxed_in": "r²SCAN+rVV10", "before_relaxation": {"source": "a calculated one from the Alexandria database", "space_group": "Cmc2_1", "cell": {"a": 4.37, "b": 17.734, "c": 12.091}, "sites": [["Sr", "4a", 0, 0.1128, 0], ["Sr", "4a", 0, 0.1275, 0.3764], ["Sn", "4a", 0, 0.4432, 0.2295], ["Sb", "4a", 0, 0.2193, 0.6584], ["S", "4a", 0, 0.0406, 0.6332], ["S", "4a", 0, 0.2821, 0.0188], ["S", "4a", 0, 0.3144, 0.3218], ["S", "4a", 0, 0.3588, 0.684], ["S", "4a", 0, 0.4954, 0.9114]]}}, "notes_on_the_results": {"notes": ["Through its 8 S, Sr1 shares faces with 3 Sr, edges with 3 Sr, 2 Sn and 3 Sb, and corners with 4 Sr, 2 Sn and 3 Sb. Through its 8 S, Sr2 shares faces with 3 Sr and 1 Sb, edges with 3 Sr and 2 Sb, and corners with 4 Sr, 5 Sn and 2 Sb. Through its 4 S, Sn shares edges with 2 Sr and 2 Sb, and corners with 7 Sr and 2 Sn (Sn–S–Sn 123°). Through its 6 S, Sb shares a face with 1 Sr, edges with 5 Sr, 2 Sn and 2 Sb, and corners with 5 Sr.", "The formation energy is relative to fcc Sr (ferromagnetic in r²SCAN+rVV10, unlike the real metal; the moments lower that metal by about 8 meV per Sr atom), grey Sn, rhombohedral Sb and orthorhombic S₈.", "No moments survive from a start with parallel spins."], "on_the_method": {"known_error": "On compounds with a large volume per atom in our tests, it missed measured formation enthalpies by 0.06 eV per atom and volumes by 1.7% on average. Its competing phases and elements may have used any of our builds. Put on one zero, their energies agreed within 0.13 meV per atom in nine of ten, but about one magnetic run in fifty ended in another state."}}, "run_times": {"relaxation_and_ground_state": ["The learned potential PET-MAD, first guess at the structure, which DFT may not use (18 atoms): 9 s on 4 vCPUs (AMD EPYC).", "r²SCAN+rVV10 single point (18 atoms, 24 k-points, spin-polarised): 44 s on 4 vCPUs (AMD EPYC).", "r²SCAN+rVV10 single point, 3 runs (18 atoms): from 10 s (80 k-points, light settings) to 23 s (240 k-points) on 16 vCPUs (AMD EPYC), summing to 48 s.", "r²SCAN+rVV10 relaxation (18 atoms, 120 k-points, 8 steps): 30 s on 16 vCPUs (AMD EPYC).", "r²SCAN+rVV10 single point with band energies (18 atoms, 120 k-points, bands at 118 k-points): 34 s on 16 vCPUs (AMD EPYC).", "r²SCAN+rVV10 single point with density of states (18 atoms, 81 k-points, 648-point k-mesh for the density of states): 22 s on 16 vCPUs (AMD EPYC).", "r²SCAN+rVV10+SOC single point with density of states (18 atoms, 81 k-points, 648-point k-mesh for the density of states): 2.1 min on 16 vCPUs (AMD EPYC).", "Together these used 73 vCPU-minutes."]}}